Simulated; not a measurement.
{"formula": "SrGe2B2O8", "space_group": "Pnma", "property": "band gap", "method": {"name": "HSE06, without phonons or spin–orbit coupling, but for the values that name the coupling", "program": "dft"}, "structure": {"cell": {"a": 8.271, "b": 8.116, "c": 9.175}, "sites": [["Sr", "4c", 0.1117, 0.25, 0.0702], ["Ge", "8d", 0.052, 0.0528, 0.6898], ["B", "8d", 0.2408, 0.0859, 0.4183], ["O", "4c", 0.3075, 0.25, 0.4357], ["O", "4c", 0.4697, 0.25, 0.8288], ["O", "8d", 0.108, 0.0862, 0.3145], ["O", "8d", 0.1246, 0.0267, 0.8674], ["O", "8d", 0.1951, 0.0038, 0.558]], "relaxed_in": "r²SCAN", "starting_structure": "a measured one from the Crystallography Open Database"}, "values": {"band_gap_eV": 5.94, "gap_type": "direct", "valence_top_at": "Γ", "conduction_bottom_at": "Γ", "least_direct_gap_eV": 5.94, "band_gap_with_spin_orbit_eV": 5.94}, "ground_state": {"method": "r²SCAN", "program": "dft", "energy_above_hull_meV_per_atom": 6, "band_gap_eV": 4.69, "magnetic_order": "none"}, "notes_on_the_results": {"notes": ["Spin–orbit coupling doesn't change the gap in r²SCAN on this structure, and so is taken not to change HSE06's."], "on_the_method": {"known_error": "In our tests on crystals other than halides to which it gave 4 to 6 eV, HSE06 missed 14 measured band gaps by 0.4 eV on average, nearly always too narrow, and 28 edges of absorption by as much, either way."}}, "run_times": {"this_property": ["HSE06 single point with band energies (52 atoms, 8 k-points, bands at 4 k-points): 46 s on 16 vCPUs (AMD EPYC).", "r²SCAN+SOC single point with band energies (52 atoms, 3×3×3 k-mesh, with a search for the band edges over many further k-points): 49 s on 16 vCPUs (AMD EPYC).", "Together these used 25 vCPU-minutes.", "Of these, the runs added for a study of the band edges with spin–orbit coupling (methods run: r²SCAN+SOC) used 13 vCPU-minutes.", "A calculation may also rest on runs that weren't added for it."]}}